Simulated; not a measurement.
{"formula": "Rb2BaO2", "space_group": "P2_1/c", "property": "band gap under pressure", "method": {"name": "r²SCAN+rVV10, from cells of slightly less and more volume with the shape and atoms relaxed, at 0 K", "program": "dft", "known_error": "In our tests of r²SCAN on nine mostly stiff crystals without moments, the gap's dE/d ln V was on average 1.0 eV from the measured one and its dE/dP 7 meV per GPa, though a soft crystal's error per GPa can be many times that."}, "notes": ["The remaining notes are on the crystal's structure and ground state.", "The gap in r²SCAN+rVV10 is typically 20 to 30% too narrow, by our tests."], "caution": "The crystal's structure or ground state is in some doubt; see the notes after the results.", "values": {"gap_slope_with_pressure_meV_per_GPa": 192, "gap_slope_with_log_volume_eV": -4.8, "least_direct_gap_slope_with_log_volume_eV": -4.98, "hydrostatic_bulk_modulus_GPa": 25.0}, "structure": {"cell": {"a": 9.797, "b": 7.301, "c": 7.023, "beta": 93.11}, "sites": [["Rb", "4e", 0.0119, 0.254, 0.0092], ["Rb", "4e", 0.3256, 0.6657, 0.45], ["Ba", "4e", 0.3602, 0.132, 0.3675], ["O", "4e", 0.15, 0.5292, 0.7442], ["O", "4e", 0.4499, 0.0772, 0.7135]], "relaxed_in": "r²SCAN+rVV10", "starting_structure": "a calculated one from the Alexandria database"}, "ground_state": {"method": "r²SCAN+rVV10", "program": "dft", "energy_above_hull_meV_per_atom": 33, "band_gap_eV": 1.97, "magnetic_order": "none"}, "notes_on_the_results": {"notes": ["With 2% less and more volume (steps of 0.02 in ln V), and the shape and atoms relaxed, the pressure changes by +0.51 and −0.49 GPa, which is a bulk modulus of 25.0 GPa. Each 1% of volume changes a by 0.22%, b by 0.48% and c by 0.30%, and the angles too.", "The r²SCAN+rVV10 gap changes by +97 meV when squeezed and by −95 meV when stretched, so dE/d ln V is −4.80 eV and dE/dP is 192.4 meV per GPa.", "The least direct gap changes by +104 meV when squeezed and by −95 meV when stretched, so its dE/d ln V is −4.98 eV and its dE/dP is 199.4 meV per GPa.", "The remaining notes are on the crystal's structure and ground state.", "Learned potentials relaxed some other structures of this formula and put them higher, and DFT didn't calculate them, so one may still be lower."]}, "run_times": {"this_property": ["r²SCAN+rVV10 relaxation in a fixed cell, 9 runs (20 atoms, 90 k-points): from 12 s (3 steps) to 23 s (5 steps) on 16 vCPUs (AMD EPYC), summing to 2.3 min.", "r²SCAN+rVV10 single point with band energies, 3 runs (20 atoms, 24 k-points): from 5 s (bands at 29 k-points) to 6 s (bands at 38 k-points) on 16 vCPUs (AMD EPYC), summing to 17 s.", "Together these used 42 vCPU-minutes."]}}